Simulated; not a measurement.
{"formula": "CuHg2GaSe4", "space_group": "I-42m", "property": "lattice thermal conductivity", "of": {"temperature_K": 600}, "method": {"name": "the phonons' Boltzmann equation with three-phonon, four-phonon and isotope scattering but none by electrons, and wave-like tunnelling between branches, on forces from r²SCAN+rVV10", "program": "The DFT code, phono3py 4.13 and FourPhonon 1.3, with our own scripts for the force constants", "known_error": "In our tests near 300 K, some in PBEsol, crystals that were too anharmonic for this method or had imaginary modes came out at 0.3 to 4 times the measured value."}, "notes": ["The crystal is taken as perfectly ordered, and any mixing of its elements on one kind of site, as in a solid solution, would usually lower the conductivity, and greatly if their masses differ widely.", "The supercells' electrons are smeared by 0.2 eV, which weakens any anomaly that comes from the Fermi surface.", "Wavevectors q are in the reciprocal axes of the conventional cell.", "The values leave out spin–orbit coupling.", "The remaining notes are on the crystal's structure and ground state.", "r²SCAN+rVV10 puts Cu's and Ag's filled d levels too high, so such a compound's gap is typically 0.6 to 1.1 eV too narrow, and can close."], "caution": "Some of these results are doubtful; see the notes after them.", "structure": {"cell": {"a": 5.789, "c": 11.952}, "sites": [["Cu", "2a", 0, 0, 0], ["Hg", "4d", 0, 0.5, 0.25], ["Ga", "2b", 0, 0, 0.5], ["Se", "8i", 0.2486, 0.2486, 0.1085]], "relaxed_in": "r²SCAN+rVV10", "starting_structure": "a calculated one, made by putting other elements into a structure from the Materials Project or the Crystallography Open Database and relaxing it with the learned potential PET-OMat"}, "values": {"conductivity_W_per_m_K": null}, "ground_state": {"method": "r²SCAN+rVV10", "program": "dft", "energy_above_hull_meV_per_atom": 24, "magnetic_order": "none"}, "notes_on_the_results": {"notes": ["The conductivity isn't settled, since in displacements as large as thermal motion's at 600 K the cubic forces are 34.2% of the harmonic ones, and we trust force constants of the lattice at rest only up to 30%. The fitted force constants give no imaginary phonon.", "Its phonons' widths are on average 13.3% of their frequencies, where we trust this perturbation theory only up to 8%. Without four-phonon scattering, whose calculated rates are unsure once they are so high, the mean width would be 7.7%. The solution itself came to 0.48 W/(m K), as a mean over directions. That and the figures below may be far off, and count as no values. In our tests, crystals that were too anharmonic mostly came out at 0.4 to 0.9 times their measured conductivities, but CuI at 4 times. The force constants were fitted to the forces in 140 randomly displaced supercells, without the long-range forces of Born charges, which need a gap.", "By direction, the solution came to 0.55 W/(m K) in the plane of a and b, and 0.33 along c.", "In r²SCAN+rVV10 the crystal has no gap, or one of under 0.1 eV. Heat that electrons carry, which is most of a good metal's, is left out, and so is their scattering of phonons. In our test, InAs, InSb and black phosphorus, whose calculated gaps are under 0.1 eV, came within 13% of their measured conductivities. Cu, TiC and θ-TaN came within 15% of the lattice's part in published calculations that have that scattering, but W was 4 times as high. Al was about 2 to 3.5 times as high as published even without it. TiN, HfN, TaC and NbC, which were checked for their high values, were 4 to 9 times as high as published lattice parts.", "The heat capacity is 1.64 MJ/(m³ K). In displacements as large as classical thermal motion's, the cubic forces are 34% of the harmonic ones. The strongest bonds set that figure, which says little of a loosely held atom. Over all the modes, most of which carry little heat, the phonons' widths are on average 13.3% of their frequencies, and would be 7.7% without four-phonon scattering. Four-phonon collisions make 45% of the scattering of those that carry the heat.", "Half of the heat is carried by phonons below 50 cm⁻¹, and nine tenths below 96, in a spectrum that reaches 242 and whose widest gap runs from 200 to 215. Half is carried by free paths of over 2.4 nm, in modes that hold 2.6% of the heat capacity. Half is carried by phonons that are faster than 1.6 km/s, and half by those that live longer than 1.3 ps. These medians follow whichever modes still carry the heat, so more scattering can raise them.", "By frequency, in steps of 20 cm⁻¹ from zero, the shares of the heat are 27, 18, 18, 17, 12 and 4%, with 5% above 120. By branch, counted from the lowest at each wavevector, the first 6 carry 11, 20, 11, 3, 2 and 2%, and the other 18 together 53%.", "These are the 8 modes with the largest shares of the heat on this mesh of 1,210 wavevectors, each with its number of equivalent wavevectors, its frequency, speed and lifetime, and their joint share: branch 2 at q = (1/11, 0, 0), ×4, 11 cm⁻¹, 1.9 km/s, 39 ps, 5.4%; branch 3 at q = (0, 0, 1/5), ×2, 19 cm⁻¹, 3.4 km/s, 12 ps, 2.9%; branch 1 at q = (1/11, 0, 1/5), ×8, 9 cm⁻¹, 1.1 km/s, 26 ps, 2.2%; branch 2 at q = (1/11, 1/11, 0), ×4, 14 cm⁻¹, 1.9 km/s, 17 ps, 2.0%; branch 1 at q = (1/11, 0, 0), ×4, 9 cm⁻¹, 1.5 km/s, 24 ps, 2.0%; branch 3 at q = (1/11, 0, 0), ×4, 17 cm⁻¹, 2.9 km/s, 4.8 ps, 1.5%; branch 2 at q = (2/11, 1/11, 1/5), ×16, 19 cm⁻¹, 1.5 km/s, 6.0 ps, 1.4%; branch 2 at q = (2/11, 1/11, 0), ×8, 22 cm⁻¹, 1.8 km/s, 8.1 ps, 1.3%. The modes nearest Γ also stand for the longer waves that the mesh misses, so their shares, and those of the lowest frequencies, depend on the mesh. The four-phonon rates are sampled at random, so the lifetime and share of a mode that is scattered mostly that way can be far off.", "It would be 78% higher without four-phonon scattering, the same with one isotope of each element, and the same by relaxation times, which treat every collision as resisting the flow. Tunnelling between modes gives 32% of it, or 0.16 W/(m K), which is left out of the shares of the heat above. Our own correction for the longest sound waves, which phono3py's mesh samples poorly, gives 6% of the conductivity. In grains of 100 nm, whose walls scatter every phonon, it is 0.45 W/(m K), or 94% as much. Of the heat in those grains, tunnelling aside, half is carried below 54 cm⁻¹ and nine tenths below 98, and the lowest three branches carry 36%. With the bulk crystal's tunnelling, the conductivity within such a grain is 0.52 W/(m K) along a, 0.52 along b and 0.31 along c. Tunnelling isn't calculated again for the mean values without four-phonon scattering, with one isotope of each element and in grains, but is held at 0.16 W/(m K).", "By the fitted force constants, the lowest optical mode at Γ is 30 cm⁻¹, moving the atoms mostly perpendicular to c, with 41% of its kinetic energy on Hg, 30% on Se and 20% on Cu; and the lowest mode of the waves that double the cell, at q = (1/2, 1/2, 0), is 18 cm⁻¹, moving the atoms mostly perpendicular to c, with 85% of its kinetic energy on Hg and 15% on Se. Under 40 cm⁻¹ the fit can be off by tens of cm⁻¹, and can hide a weak instability.", "At 600 K its phonons are strongly damped. Heat then also shifts their frequencies, which is left out, and can change the value by a third or more.", "A separate calculation of its harmonic spectrum, by frozen waves, found no imaginary mode at its own wavevectors."]}, "run_times": {"this_property": ["Drawing of randomly displaced supercells: 1 s on 4 vCPUs (AMD EPYC).", "r²SCAN+rVV10 single point, 11 runs: from 3 s (40 atoms, 20 k-points) to 4 s (32 atoms, 36 k-points) on one H100 GPU, summing to 39 s.", "r²SCAN+rVV10 single point, 72 runs: from 49 s (24 atoms, 32 k-points) to 7.7 min (32 atoms, 30 k-points) on 4 vCPUs, summing to 2.6 h.", "r²SCAN+rVV10 single point, 61 runs: from 14 s (24 atoms, 36 k-points) to 2.2 min (40 atoms, 60 k-points) on 16 vCPUs, summing to 36 min.", "phono3py and FourPhonon, phonon Boltzmann transport with three-phonon scattering and randomly sampled four-phonon processes, after a fit of force constants to given forces (8 atoms, 1,210 three-phonon q-points): 1.9 min on 16 vCPUs (AMD EPYC).", "Together these used 20 vCPU-hours and 39 s of an H100."]}}